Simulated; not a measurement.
{"formula": "VRuAg2", "space_group": "P4/nmm", "property": "relaxed structure and formation energy", "method": {"name": "r²SCAN", "program": "dft", "known_error": "On alloys and other crystals with few anions or none in our tests, it missed measured formation enthalpies by 0.05 eV per atom and volumes by 1.5% on average. Its competing phases and elements may have used any of our builds. Put on one zero, their energies agreed within 0.13 meV per atom in nine of ten, but about one magnetic run in fifty ended in another state."}, "notes": ["A learned potential took the relaxation's first steps, and DFT finished it. No distortion of lower symmetry was looked for, except any that an order of spins or orbitals brings, so the crystal may be unstable against one.", "The hull is built from a list of measured and predicted phases of these elements, in the same method. Most of those were relaxed by a learned potential and then loosely by DFT, which in a few left the potential's cell as it was.", "In our tests the cohesive energies of 22 transition metals missed by 0.4 eV per atom on average, and a compound carries its elements' errors in proportion.", "The states at the Fermi level are averaged over about 0.1 eV.", "A label such as Ag1 counts that element's sites, in the structure's order.", "The formation energy is relative to bcc V, hcp Ru and fcc Ag.", "Our list of phases has no other structure of this formula, so none was compared."], "values": {"formation_energy_eV_per_atom": -0.068, "energy_above_hull_meV_per_atom": 97, "cohesive_energy_eV_per_atom": 4.24, "band_gap_eV": 0.0, "states_at_fermi_level_per_eV_per_atom": 0.5, "unenhanced_sommerfeld_coefficient_mJ_per_K2_per_mol_of_atoms": 1.18, "density_g_per_cm3": 9.89, "volume_Å3_per_atom": 15.44, "magnetic_order": "none", "dimensions_of_bonding": 3, "is_polar": false, "nearest_neighbours_Å": {"V–Ru": 2.46, "Ag–Ag": 2.88}, "neighbours": {"V": "5 Ru (4 at 2.46 and 1 at 2.88 Å) and 8 V (4 at 2.60 and 4 at 2.94 Å)", "Ru": "5 V (4 at 2.46 and 1 at 2.88 Å), 4 Ag at 2.92 Å and 4 Ru at 2.94 Å", "Ag1": "8 Ag (4 at 2.88 and 4 at 2.94 Å) and 4 Ru at 2.92 Å", "Ag2": "12 Ag (4 at 2.88, 4 at 2.89 and 4 at 2.94 Å) [cuboctahedron]"}, "shortest_distances_of_other_pairs_Å": {"V–Ag": 3.37}, "lowest_mixture_of_other_formulas": [{"formula": "Ag", "share_of_atoms": 0.5}, {"formula": "V5Ru3", "space_group": "Cmmm", "share_of_atoms": 0.25, "formation_energy_eV_per_atom": -0.367, "structure_is_from": "Alexandria"}, {"formula": "V3Ru5", "space_group": "Pbam", "share_of_atoms": 0.25, "formation_energy_eV_per_atom": -0.29, "structure_is_by_analogy": true}], "energy_above_that_mixture_meV_per_atom": 97}, "structure": {"origin_choice": 2, "cell": {"a": 2.939, "c": 14.305}, "sites": [["V", "2c", 0.25, 0.25, 0.0546], ["Ru", "2c", 0.25, 0.25, 0.8532], ["Ag", "2c", 0.25, 0.25, 0.2901], ["Ag", "2c", 0.25, 0.25, 0.5704]], "relaxed_in": "r²SCAN", "before_relaxation": {"source": "a calculated one from the Alexandria database", "space_group": "P4/nmm", "origin_choice": 2, "cell": {"a": 2.954, "c": 14.57}, "sites": [["V", "2c", 0.25, 0.25, 0.0532], ["Ru", "2c", 0.25, 0.25, 0.8539], ["Ag", "2c", 0.25, 0.25, 0.2887], ["Ag", "2c", 0.25, 0.25, 0.5708]]}}, "notes_on_the_results": {"notes": ["No lower state came from starting with parallel or opposed spins."]}, "run_times": {"relaxation_and_ground_state": ["The learned potential PET-OMat, first guess at the structure, which DFT may not use (8 atoms): 7 s on 4 vCPUs (AMD EPYC).", "r²SCAN single point, 9 runs (8 atoms): from 9 s (392 k-points, light settings) to 25 s (507 k-points, spin-polarised, light settings) on 4 vCPUs, summing to 2.3 min.", "r²SCAN single point, 3 runs (16 atoms, spin-polarised, light settings): from 14 s to 19 s (both of those: 196 k-points) on 16 vCPUs (AMD EPYC), summing to 52 s.", "r²SCAN relaxation (8 atoms, 324 k-points, 6 steps): 19 s on 4 vCPUs (AMD EPYC).", "r²SCAN relaxation (8 atoms, 864 k-points, 4 steps): 8 s on 16 vCPUs (AMD EPYC).", "r²SCAN single point with band energies (8 atoms, 507 k-points, bands at 198 k-points): 8 s on 16 vCPUs (AMD EPYC).", "Together these used 29 vCPU-minutes."]}}